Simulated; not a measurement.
{"formula": "Y5CSe4", "space_group": "I4/m", "property": "orbital make-up of the electronic states", "method": {"name": "r²SCAN, with Löwdin's projections of the states", "program": "our DFT code", "known_error": "In our tests on 61 crystals, our DFT code and VASP agreed within 0.05 eV on a centre and 1 point on a share nine times in ten, but another choice of orbitals often changes a share by 10 to 60% of itself, and typically moves a centre by 0.1 eV, or by 0.3 for an early metal's d and 0.7 for a metal's p."}, "notes": ["Our DFT code projects the states on free atoms' orbitals, made orthogonal by Löwdin's method, and our own script averages over energy, so counts and shares are approximate.", "A shell's centre is the mean energy of the middle 80% of its filled states, over all its element's atoms, and its marks are the means around their 10% and 90% points. Its count includes its share of the bonds, so a formally empty shell has one too.", "Energies are from the Fermi level, and states are counted down to −17 eV. A shell may have gaps between its marks, so its centre is a mean and needn't be a level. Weight in a distant band can pull a mark far out, and the centre too.", "Densities of states are of both spins, and are converged to about 5%, except beside narrow peaks and in dips. Those at the Fermi level are averaged over about 0.1 eV, so beside a steep edge they take in its tail.", "The rest of the states lies in shells that aren't named, such as most elements' outer s, or in no orbital, as between the atoms. Most metals' empty p shells aren't projected on, so their neighbours' counts and shares take in part of that weight.", "The d shell of Y is wide enough to take in part of the neighbours' states, so its weight in the filled states and at the Fermi level can be too high.", "These states are calculated without spin–orbit coupling, which would split Se 4p."], "values": {"filled_shells": {"Y 4d": {"electrons_per_atom": 2.1, "centre_eV": null, "lower_mark_eV": null, "upper_mark_eV": -0.4}, "C 2p": {"electrons_per_atom": 3.4, "centre_eV": -2.55, "lower_mark_eV": -3.1, "upper_mark_eV": -2.3}, "Se 4p": {"electrons_per_atom": 4.6, "centre_eV": -4.99, "lower_mark_eV": -6.2, "upper_mark_eV": -3.9}}, "states_at_the_fermi_level_per_eV_per_atom": 0.43, "mean_states_per_eV_per_atom_in_ranges_from_the_fermi_level": {"−1.5 to 0 eV": 0.2, "−0.3 to 0 eV": 0.36, "0 to 0.3 eV": 0.45, "0 to 1.5 eV": 0.51}, "shares_at_the_fermi_level_percent": {"Y 4d": 87, "Se 4p": 6, "C 2p": 2, "the rest": 5}, "states_at_the_fermi_level_per_eV_per_atom_of_its_element": {"Y 4d": 0.75, "C 2p": 0.071, "Se 4p": 0.068}}, "structure": {"cell": {"a": 8.943, "c": 5.654}, "sites": [["Y", "2a", 0, 0, 0], ["Y", "8h", 0.2386, 0.4099, 0], ["C", "2b", 0, 0, 0.5], ["Se", "8h", 0.0925, 0.6949, 0]], "relaxed_in": "r²SCAN", "starting_structure": "a calculated one from the Open Quantum Materials Database"}, "ground_state": {"method": "r²SCAN", "program": "our DFT code", "energy_above_hull_meV_per_atom": 29, "magnetic_order": "none"}, "notes_on_the_results": {"notes": ["Part of Y 4d lies far down, among the s bands, which pull its lower mark down to −10.5 eV, and can pull its centre too, which comes out at −3.76 eV, so neither is given as a value.", "Within 1.5 eV of the Fermi level the density of states, per eV and atom and averaged over about 0.1 eV, is highest (0.73) at the upper end of that range. Within 1.5 eV of the Fermi level it is lowest (0.024) at the lower end of that range."]}, "run_times": {"this_property": ["Our DFT code, r²SCAN single point with density of states (10 atoms, 8×8×8 k-mesh, 14×14×14 k-mesh for the density of states): 39 s on 16 vCPUs (AMD EPYC)."]}}